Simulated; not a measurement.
{"formula": "Mg6Ag2In", "space_group": "Immm", "property": "optical response and colour of a metal", "method": {"name": "r²SCAN", "program": "dft", "known_error": "In our tests on 21 metals, its reflectance near 633 nm missed the measured one by 4 percentage points in the median, but by 19 to 28 in copper, TiN and AuAl₂, and in an earlier test by 38 in VN."}, "notes": ["The spectrum is that of independent particles, without local fields or spin–orbit coupling. The free electrons' damping isn't calculated, but taken as 0.1 eV. The transitions between bands are smeared by 0.1 eV, and their lifetimes, which would smooth peaks and dips, are left out.", "A reflectance is a flat surface's at normal incidence, and the colour is that of its mirror reflection in daylight. They and ε are means over polarisations. The film is free-standing and has that mean ε, and the sunlight is AM1.5G. The sphere is far smaller than the wavelength, and a value for a range is a mean over photon energy.", "r²SCAN puts the filled d bands of Ag too high, so any transitions from them begin too low, in a true metal by some tenths of an eV.", "The lowest plasmon is taken as the first energy at which ε₁ rises through zero with an ε₂ under 2, or under 5 if that zero is sharp. The strongest peak of energy loss can lie far higher. Over 8 eV ε₁ often grazes zero, so the plasmon can be many eV wide, and another zero could have counted. Its energy hasn't been tested against measurement."], "structure": {"cell": {"a": 8.543, "b": 9.031, "c": 10.016}, "sites": [["Mg", "8l", 0, 0.2054, 0.1655], ["Mg", "8m", 0.302, 0, 0.25], ["Mg", "8n", 0.3117, 0.2905, 0], ["Ag", "4e", 0.1671, 0, 0], ["Ag", "4i", 0, 0, 0.3624], ["In", "2b", 0, 0.5, 0.5], ["In", "2d", 0.5, 0, 0.5]], "relaxed_in": "r²SCAN", "starting_structure": "a calculated one from the Alexandria database"}, "values": {"unscreened_plasma_energy_of_free_electrons_eV": 4.88, "least_unscreened_plasma_energy_over_polarisations_eV": 4.63, "polarisation_of_plasmon_and_onset": "none, as they are those of the mean ε", "lowest_plasmon_eV": 10.14, "interband_onset_eV": null, "reflectance_percent": {"450 nm": 83, "550 nm": 84, "633 nm": 84, "650 nm": 83}, "permittivity_at_633_nm": {"ε1": -28, "ε2": 17}, "interband_ε2": {"0.5 eV": 151, "0.75 eV": 106, "1 eV": 74, "1.25 eV": 49, "1.5 eV": 32, "2 eV": 15, "3 eV": 4.7, "5 eV": 1.1}, "plasmonic_quality_−ε1/ε2_at_633_nm": 1.7, "colour_CIELAB": {"L*": 93, "a*": 0, "b*": 0, "C*": 1}, "sunlight_absorbed_by_an_opaque_piece_percent": 17, "daylight_through_a_10_nm_film_percent": 21, "width_of_hyperbolic_range_eV": 0.0, "absorption_of_a_small_sphere_in_water_um2_per_um3": {"400 to 700 nm": 8.3, "700 to 1350 nm": 1.9}, "mean_interband_ε2_from_800_to_2500_nm": 78}, "ground_state": {"method": "r²SCAN", "program": "dft", "energy_above_hull_meV_per_atom": 41, "magnetic_order": "none"}, "notes_on_the_results": {"notes": ["The free electrons' plasma energy is 4.88 eV (4.6 along a, 5.1 along b and 4.9 along c). With the transitions between bands, the lowest plasmon lies at 10.14 eV, where the mean ε₁ rises through zero and ε₂, with the free electrons' part, is 0.51.", "The mean ε₂ of the transitions between bands is already over 1 at 0.3 eV, the lowest energy that is looked at, so no onset is given. A clear window, in which it stays under 1 just above the plasmon, is looked for only where the plasmon lies under 5 eV.", "At 633 nm, depending on the polarisation, it reflects 84% along a, 81% along b and 86% along c, a contrast of 5 points.", "The absorption of a small sphere of it in water has no strong, clear peak between 0.5 and 5 eV, but rises to 482 μm² per μm³ by 5 eV. The sphere's plasmon needs ε₁ near −3.5 and a small ε₂."]}, "run_times": {"this_property": ["r²SCAN single point with independent-particle optics (18 atoms, 192 k-points, 48-point k-mesh for the optics, 223 bands, k·p interpolation between the k-points): 59 s on 16 vCPUs (AMD EPYC)."]}}